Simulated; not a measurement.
{"formula": "MnGe2O6", "space_group": "P4_2/mnm", "property": "refractive index and optical absorption", "method": {"name": "r²SCAN+U by independent particles, moved to HSE06's gap, without excitons, local fields, phonons or spin–orbit coupling", "program": "dft", "known_error": "We have no test on magnets, and in our tests on 54 other crystals with direct gaps over 1.2 eV, it missed the refractive index measured below the gap by 3% on average."}, "notes": ["In a magnet one shift for all transitions is crude, and those within an ion's own shell, which colour many such crystals, are missing.", "The onsets share the error of HSE06's gap. In our tests on 44 magnetic insulators of 3d metals, HSE06 missed the measured gap, mostly an edge of absorption, by 0.7 eV on average, and was usually too wide.", "The remaining notes are on the crystal's structure and ground state.", "In our tests on oxides, the gap in r²SCAN with a U missed measured ones by 0.5 eV on average, and was about as often too wide as too narrow.", "r²SCAN+U can choose the wrong magnetic order, or give one to a crystal that really has none."], "structure": {"cell": {"a": 4.403, "c": 8.645}, "sites": [["Mn", "2a", 0, 0, 0], ["Ge", "4e", 0, 0, 0.3334], ["O", "4f", 0.3065, 0.3065, 0], ["O", "8j", 0.3059, 0.3059, 0.3322]], "relaxed_in": "r²SCAN+U (U = 1.7 eV on Mn)", "starting_structure": "a calculated one from the Alexandria database"}, "values": {"refractive_index_at_long_wavelengths": 2.23, "electronic_permittivity": 4.98, "refractive_index_at_589_nm": 2.33, "refractive_index_at_589_nm_by_polarisation": {"across c": 2.28, "along c": 2.42}, "birefringence_at_long_wavelengths": 0.142, "birefringence_at_589_nm": 0.148, "abbe_number": null, "onset_of_direct_absorption_at_1_per_μm_eV": 3.43, "onset_above_band_gap_eV": 0.89, "onset_of_direct_absorption_at_10_per_μm_eV": 3.88, "direct_absorption_at_589_nm_per_μm": 0, "efficiency_of_an_ideal_solar_cell_0.5_μm_thick_by_direct_absorption_percent": 1.5}, "ground_state": {"method": "r²SCAN+U", "program": "dft", "energy_above_hull_meV_per_atom": 0, "magnetic_order": "ferromagnetic"}, "notes_on_the_results": {"notes": ["Every transition is moved up by 1.28 eV, which makes the least direct gap 2.79 eV, as in HSE06. The band gap in HSE06 is 2.54 eV, and without a phonon or the flip of a spin nothing is absorbed between the two.", "The transition across r²SCAN+U's least direct gap, at Γ, is forbidden or nearly so: its Kane energy 2|p|²/m is under 0.01 eV. The first transition at that point whose mean Kane energy is 1 eV or more lies 0.70 eV higher.", "Direct absorption that is under 1 per μm, but can still matter in a thick piece, begins at the least direct gap of 2.79 eV.", "Some polarisation reaches 1 per μm at 3.34 eV, and at 3.73 eV all of them do, a spread of 0.40 eV. By axis, it is first reached at 3.34 eV across c and 3.73 eV along c.", "Up to 10 eV, the mean ε₂, smoothed, has peaks of 6.2 at 5.4 eV and 4.2 at 7.7 eV.", "The mean index rises by 0.0783 from 656 to 486 nm, for an Abbe number of 16.9, which doesn't count, since with the flip of a spin the crystal could absorb some of that light across its band gap.", "Sunlight (AM1.5G) offers 5.8 mA/cm² above the band gap of 2.54 eV, of which a film 500 nm thick on a mirror, with no reflection at its front, absorbs 0.7 by direct transitions. With only the radiative loss of a perfect absorber with that gap, a film's efficiency would be 1.5%.", "The remaining notes are on the crystal's structure and ground state.", "The gap depends on the magnetic order: on the k-points of the final runs in r²SCAN+U, an order with opposed spins at +0.8 meV per Mn has a gap about 0.4 eV wider than the given order's."]}, "run_times": {"this_property": ["HSE06 single point with band energies (18 atoms, 75 k-points, bands at 4 k-points, spin-polarised): 67 s on 16 vCPUs (Intel Xeon).", "r²SCAN+U single point with independent-particle optics, 2 runs (18 atoms, 216 k-points, spin-polarised): 31 s (1 k-point for the optics, 34 empty bands) and 7.7 min (53 empty bands) on 4 vCPUs (AMD EPYC).", "Together these used 51 vCPU-minutes."]}}